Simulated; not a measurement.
{"formula": "MnWO4", "space_group": "C2/c", "property": "magnetic ground state among collinear orders", "method": {"name": "r²SCAN+U+rVV10 (U = 1.7 eV on Mn and 3 eV on W)", "program": "dft", "known_error": "On oxides and halides with a U in our tests, it told rightly whether a magnet has a net moment or is an antiferromagnet in 158 of 184, missed measured ordered moments by 0.3 μB on average, and gave an order to 10 of 11 that really have none. Its competing phases and elements may have used any of our builds. Put on one zero, their energies agreed within 0.13 meV per atom in nine of ten, but about one magnetic run in fifty ended in another state."}, "notes": ["The moments are spins alone, and a site's is that within a sphere whose radius is about 0.4 of its atom's shortest bond.", "The values with spin–orbit coupling rest on a further run, with no atom moved and the spins started along c. All the others leave it out.", "In our tests on oxides of divalent Mn or Ni, the gap in r²SCAN with a U was mostly too narrow, by up to 1.8 eV."], "caution": "Some of these results are doubtful; see the notes after them.", "structure": {"cell": {"a": 6.727, "b": 11.231, "c": 4.796, "beta": 130.86}, "sites": [["Mn", "4e", 0, 0.1372, 0.25], ["W", "4e", 0, 0.6001, 0.25], ["O", "8f", 0.1786, 0.3015, 0.6926], ["O", "8f", 0.232, 0.4581, 0.2339]], "relaxed_in": "r²SCAN+U+rVV10 (U = 1.7 eV on Mn and 3 eV on W)", "starting_structure": "a calculated one from the Alexandria database"}, "values": {"magnetic_order": "antiferromagnetic", "kind_of_order_is_decided_in_this_method": true, "net_moment_μB_per_formula_unit": 0.0, "site_moments_μB": {"Mn": [4.19, -4.19]}, "with_spin_orbit": {"sizes_of_spin_moments_μB": {"Mn": 4.19}}, "without_it_on_the_same_k_points": {"sizes_of_spin_moments_μB": {"Mn": 4.19}}, "list_of_orders": [{"order": "the ground state's order (spins opposed in none of the Mn–Mn pairs at 3.60 Å, half at 3.90 Å and half at 6.55 Å)", "energy_meV_per_magnetic_atom": -4.8}, {"order": "spins opposed in half of the Mn–Mn pairs at 3.60 Å, half at 3.90 Å and all at 6.55 Å", "energy_meV_per_magnetic_atom": -1.8}, {"order": "spins opposed in half of the Mn–Mn pairs at 3.60 Å, half at 3.90 Å and none at 6.55 Å", "energy_meV_per_magnetic_atom": -1.6}, {"order": "spins opposed in half of the Mn–Mn pairs at 3.60 Å, all at 3.90 Å and half at 6.55 Å", "energy_meV_per_magnetic_atom": -0.6}, {"order": "parallel spins", "energy_meV_per_magnetic_atom": 0}, {"order": "spins opposed in all of the Mn–Mn pairs at 3.60 Å, half at 3.90 Å and half at 6.55 Å", "energy_meV_per_magnetic_atom": 0.4}]}, "ground_state": {"method": "r²SCAN+U+rVV10", "program": "dft", "energy_above_hull_meV_per_atom": 69}, "notes_on_the_results": {"notes": ["By their coarse meshes of k-points, the list's energies can be several meV off.", "The crystal's relaxation moved far from the starting structure.", "The crystal's strongest bonds, judged by their lengths, formed layers before its relaxation, and now form a three-dimensional network.", "The crystal lies 69 meV per atom above another structure of this formula, a measured one (COD 9013908) in space group P2/c.", "Spins are parallel out to 3.60 Å, and opposed in half of the Mn–Mn pairs at 3.90 Å and in all at 4.80 Å. The spins form (1 1 −1) layers 1.0 to 3.4 Å apart, two up and two down.", "This is the lowest state found from 15 collinear starts. The list's distances and energies, per Mn, are from rougher runs with fewer k-points, on the structure relaxed from parallel spins. With the full k-points, and relaxed only where that promised a gain, this state lies 4.8 meV per Mn below parallel spins. Relaxing this order promised next to no gain, so its structure is the one to which the parallel start relaxed. The list leaves out further states, from −0.6 up."]}}